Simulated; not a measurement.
{"formula": "K4NpO2(SO4)2Cl", "space_group": "P2/c", "property": "refractive index and optical absorption", "method": {"name": "r²SCAN by independent particles, moved to HSE06's gap, without excitons, local fields, phonons or spin–orbit coupling", "program": "dft", "known_error": "We have no test on magnets, and in our tests on 54 other crystals with direct gaps over 1.2 eV, it missed the refractive index measured below the gap by 3% on average."}, "notes": ["Spin–orbit coupling, which is left out, splits a partly filled f shell, and may change the gap and this spectrum markedly.", "The onsets share the error of HSE06's gap. We have no test on such magnets, and in our tests on four magnetic dioxides of actinides HSE06 missed the measured gap by 0.3 eV on average.", "Coordinates of k are in the reciprocal axes of the conventional cell.", "The remaining notes are on the crystal's structure and ground state.", "A partly filled 5f shell has several states in r²SCAN, and a calculation can end in one that is up to 0.1 eV per atom above the lowest, with another gap and another ranking of the magnetic orders.", "The ground state's moments on neptunium are the spins alone, without the orbital moments that spin–orbit coupling brings. The real moments on neptunium, and their order, may be quite different, or they may vanish.", "r²SCAN puts the filled 5f levels of neptunium too high and the empty ones too low, so the real gap may be much wider than r²SCAN's, as it was by 1.5 to 2 eV in our tests of three dioxides.", "With spin–orbit coupling a gap in r²SCAN is usually too narrow, so it needn't be nearer the real one than the gap without.", "r²SCAN can choose the wrong magnetic order, or give one to a crystal that really has none."], "caution": "Some of these results are doubtful; see the notes after them.", "structure": {"cell": {"a": 10.042, "b": 4.526, "c": 15.533, "beta": 115.49}, "sites": [["K", "4g", 0.1659, 0.2341, 0.1067], ["K", "4g", 0.4351, 0.2293, 0.8712], ["Np", "2e", 0, 0.7405, 0.25], ["S", "4g", 0.2033, 0.3468, 0.4319], ["Cl", "2f", 0.5, 0.266, 0.25], ["O", "4g", 0.0847, 0.2322, 0.3389], ["O", "4g", 0.154, 0.261, 0.717], ["O", "4g", 0.1709, 0.2566, 0.5114], ["O", "4g", 0.1892, 0.3254, 0.9202], ["O", "4g", 0.3497, 0.2529, 0.4439]], "relaxed_in": "r²SCAN", "starting_structure": "a calculated one from the Materials Project"}, "values": {"refractive_index_at_long_wavelengths": 1.56, "electronic_permittivity": 2.43, "refractive_index_at_589_nm": 1.57, "refractive_index_at_589_nm_by_polarisation": {"along b": 1.53, "at 40° from c": 1.54, "at 15° from a": 1.63}, "birefringence_at_long_wavelengths": 0.092, "birefringence_at_589_nm": 0.095, "abbe_number": 74, "onset_of_direct_absorption_at_1_per_μm_eV": 6.31, "onset_above_band_gap_eV": 2.22, "onset_of_direct_absorption_at_10_per_μm_eV": 7.27, "direct_absorption_at_589_nm_per_μm": 0, "efficiency_of_an_ideal_solar_cell_0.5_μm_thick_by_direct_absorption_percent": 0.0}, "ground_state": {"method": "r²SCAN", "program": "dft", "energy_above_hull_meV_per_atom": 0, "magnetic_order": "ferromagnetic", "kind_of_order_is_decided_in_this_method": false}, "notes_on_the_results": {"notes": ["Every transition is moved up by 2.25 eV, which makes the least direct gap 4.09 eV, as in HSE06. That is also its band gap.", "The transition across r²SCAN's least direct gap, at the zone-boundary point k = (0, 0.5, 0), is forbidden or nearly so: its Kane energy 2|p|²/m is under 0.01 eV. No transition at that point up to 3.0 eV higher has a mean Kane energy of 1 eV.", "Direct absorption that is under 1 per μm, but can still matter in a thick piece, begins at the least direct gap of 4.09 eV.", "Some polarisation reaches 1 per μm at 4.11 eV, but from 4.64 to 6.23 eV none does, and only at 6.61 eV do they all. The first polarisation lies along b and the last nearly perpendicular to the bc plane, 90° apart. In between, the strongest absorption falls back to 0.00 per μm, at 4.30 eV.", "Up to 11 eV, the mean ε₂, smoothed by 0.1 eV, has peaks of 0.35 at 7.3 eV, 0.92 at 8.6 eV and 1.2 at 9.5 eV.", "The shift exceeds the gap that it corrects, so the strength of the absorption near the edge is uncertain. Where that absorption is strong, the index is uncertain too, even at long wavelengths. In a magnet one shift for all transitions is crude, and those within an ion's own shell, which colour many such crystals, are missing. With Np, spin–orbit coupling could lower the edge by anything from almost nothing to about 1.2 eV, and no value from this spectrum is corrected for that. If p, d or f levels of Np form a band edge, spin–orbit coupling mixes them, which can brighten a weak or forbidden transition, though not one that parity forbids, and can shrink the spread between polarisations. r²SCAN misplaces the f levels of Np, so the transitions from or to them are unreliable.", "A weaker band lies below the main absorption, and the onset at 1 per μm may be either's.", "The remaining notes are on the crystal's structure and ground state.", "The magnetic order is undecided, since the lowest states are too close to rank with confidence."]}, "run_times": {"this_property": ["HSE06 single point with band energies, 2 runs (36 atoms, 12 k-points, bands at 7 k-points, spin-polarised): 11 to 23 min each on 32 vCPUs (AMD EPYC).", "PBEsol+U single point, 2 runs (36 atoms, 6 k-points, spin-polarised): 43 to 83 s each on 4 vCPUs (AMD EPYC).", "PBEsol+U single point (36 atoms, 6 k-points, spin-polarised): 67 s on 16 vCPUs (AMD EPYC).", "PBEsol+U search for the lowest filling of the orbitals (36 atoms, 6 k-points, spin-polarised, light settings): 11 min on 4 vCPUs (AMD EPYC).", "r²SCAN single point with independent-particle optics, 2 runs (36 atoms, 60 k-points, spin-polarised): 1.9 min (1 k-point for the optics, 79 empty bands) and 33 min (150 empty bands, k·p interpolation between the k-points) on 16 vCPUs (AMD EPYC).", "Together these used 29 vCPU-hours."]}}